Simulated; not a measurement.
{"subject": "A step of wet etching: the Ge–O bond of Ge(OH)₃–OGe(OH)₃, attacked in water by OH⁻, with no further water molecules", "context": "The cluster is a free molecule that stands for one site of GeO₂, with no lattice to hold it. The etchant is met in TMAH, KOH and ammonia baths. Clusters and etchants are crossed systematically, so this needn't be a workable etch, and one step's rate isn't a film's etch rate.", "cluster_smiles": "[OH][Ge]([OH])([OH])[O:2][Ge:1]([OH])([OH])[OH]", "etchant_smiles": "[OH-:3]", "numbered_atoms": "1 is the centre, 2 leaves it, and 3 or an atom like it attacks. Protons on N, O, S and halogens are free to move, so the names are of the starting forms.", "total_charge": -1, "method": {"search": "A learned potential (OrbMol-v2), with a correction for the solvent that we fitted to DFT, searched at random for the complexes, intermediates and saddles, with protons passing directly or by way of the other molecules. It kept only paths on which the named etchant breaks the named bond, though a water may bind the centre too, and which leave the cluster's other bonds whole. So an attack by another of the molecules, on another bond or on a capping group may be faster. Most of that search ran on a quicker network that we taught to copy the potential, which then refined the lowest. All structures are closed shells, so no path by way of radicals, or of the solid's own electrons and holes, was searched.", "structures_and_vibrations": "B3LYP-D4 in PySCF, in a C-PCM continuum of water with SMD's radii (but at least 2 Å for metals), then converged the lowest candidates, followed each saddle downhill to both its ends by relaxations in short steps, and gave the vibrations, by differences of its forces. Its basis is def2-SVP on H to F, and def2-TZVP on heavier atoms without the main groups' f functions, with diffuse functions on N, chalcogens and halogens. Every structure, vibration and energy here is from DFT or beyond. ", "energies": "Final energies are single points by PySCF, in the def2-TZVPD basis with density fitting, in SMD's continuum of water at 25 °C, with SMD18's radii for Br and I and at least 2 Å for each metal. Elements past Kr have def2's scalar-relativistic core potentials, and there is no other relativity, no spin–orbit coupling and no counterpoise correction. The second continuum is C-PCM, with 1.2 times the van der Waals radii (1.32 Å for H, and at least 2.4 Å for metals) and no surface tensions. The values in a vacuum are on the same structures. There most ions with two or more negative charges don't bind their last electrons, which only the basis holds in. CCSD(T) is a composite estimate of its basis limit in a vacuum, with ωB97M-V's solvation energy added: Hartree–Fock in quadruple zeta, MP2's correlation extrapolated from triple and quadruple zeta (both by PySCF), and Psi4's DLPNO-CCSD(T) less its local MP2 in triple zeta, with its normal cut-offs, but for a tight one on pairs and looser ones on triples. The bases are jun-cc-pV(n+d)Z for H, B to F and Al to Cl, cc-pwCVnZ for the d block, and aug-cc-pwCVnZ less its highest diffuse shell for the heavier p block, with core potentials from Cu on. The d block's outer cores and the heavier p block's d shells are correlated, and other cores are frozen. On 14 small reactions of ours, the local approximation was 0.014 eV (0.6% of their mean size) from canonical CCSD(T) on average, and at most 0.04 eV (3%), and bound every complex a little too weakly.", "charges_and_bond_orders": "Charges, Wiberg's bond orders (both in intrinsic atomic orbitals) and frontier levels are ωB97M-V's in SMD. Atoms are numbered by their lines in that point's own structure, and angles are in degrees.", "free_energies": "A free energy adds to each method's energy the zero-point and thermal terms of a rigid rotor and harmonic oscillator, with Grimme's free-rotor entropy for soft modes, at 1 mol/L. Each state is the lowest arrangement that was found for it, with no symmetry number or entropy of conformers, so values are for one bond. Changes of conformer and of hydrogen bonds, the moves of protons away from an intermediate's centre or within the reactants' and products' complexes, and a metal's uptake of water are all taken to be fast.", "barriers_and_rates": "The barrier is the largest rise in free energy along the path, from the separate reactants, their complex, or any intermediate that is reached before that rise's top. B3LYP-D4, with estimated thermal terms, judges which minima off the path are so reached. But where such a minimum seemed deep enough to raise the barrier, and its way in lay within about 30 kJ/mol of that top, ωB97M-V at 25 °C settles it for all methods. Every method's barrier is along the path that is lowest by ωB97M-V, which needn't be its own lowest. Rates are Eyring's, with no tunnelling or recrossing. The continuum is that of pure water at 25 °C at every temperature, which is a rough stand-in for a hot or concentrated bath, and its own entropy is counted in the energy. Bringing molecules together costs a gas's entropy here, so a barrier from the separate reactants probably grows too fast with temperature, by roughly 15 kJ/mol in 100 K, and these rates give no reliable activation energy."}, "known_errors": "These calculations missed their check against measurements, in every method. On 31 measured rates of molecules in water, ωB97M-V's barriers are 13 kJ/mol (17%) off on average, which is over a hundredfold in rate. It orders 49 of 53 clearly different pairs of molecules' rates rightly, but its differences are about as far off as the measured ones are large. Against 19 etch rates of Si, Ge and their compounds, each taken as one site's barrier, it's 27 kJ/mol (30%) off, and orders only 16 of 21 clear pairs rightly, so it doesn't predict selectivities. Its 22 activation energies are 30 kJ/mol (51%) too low on average. No molecule tested an oxidation, fluoride's attack on Si, or any bond of Si or Ge but Si–O, and nothing tested HfO₂, ZrO₂, a low-k film or any III–V compound but AlN. The continuum alone hydrates a small ion too weakly, so with few waters the separate reactants lie too high, by tens of kJ/mol where there are none, and the levels above them are too low. The barrier can still be much higher, with so little water to carry a proton or hydrate the group that leaves. Water's own path also runs in such a bath, so a barrier above water's doesn't mean that this etchant slows the step. In our own tests, three new searches in place of the one, with an earlier and less thorough way of following them up, moved 102 barriers by 4 kJ/mol (6%) on average, 13 of them by over 10, and by at most 26. Converging and vibrating the structures again in a triple-zeta basis on every atom moved 21 smaller cases' barriers by 1.2 kJ/mol (1.4%) on average, and by at most 4. The forces leave out the grid's response. Adding it, on a finer grid, moved 34 structures' free energies by 0.3 kJ/mol on average (0.4% of a typical barrier), and by at most 3.", "separate_reactants": {"about": "The zero of every level is the cluster alone at 1 mol/L, and the etchant together with its waters at 1 mol/L, each in the continuum.", "cluster": {"centre": "Ge6", "centre's_charge": 1.8, "centre's_neighbours": [{"atoms": "Ge6–O5", "group": "O(Ge), which leaves", "length_ang": 1.78, "bond_order": 0.73, "charge": -0.94, "hydrogen_bonds_accepted": 0}, {"atoms": "Ge6–O7", "group": "OH", "length_ang": 1.769, "bond_order": 0.79, "charge": -0.87, "hydrogen_bonds_accepted": 0, "angle_from_the_leaving_atom": 110}, {"atoms": "Ge6–O8", "group": "OH", "length_ang": 1.774, "bond_order": 0.78, "charge": -0.88, "hydrogen_bonds_accepted": 0, "angle_from_the_leaving_atom": 110}, {"atoms": "Ge6–O9", "group": "OH", "length_ang": 1.768, "bond_order": 0.79, "charge": -0.87, "hydrogen_bonds_accepted": 0, "angle_from_the_leaving_atom": 111}], "highest_filled_eV": -11.494, "lowest_empty_eV": 0.254}, "etchant_with_its_waters": {"molecules": "OH⁻", "highest_filled_eV": -9.125}}, "mechanism": "associative: the centre takes a new group, and the bond breaks afterwards", "lowest_path_found": [{"point": "the reactants' complex", "molecules": "Ge₂H₅O₇⁻ + H₂O", "free_energy_at_25_C_kJ_per_mol": {"ωB97M-V": -61.4, "PBE0-D3(BJ)": -68.0, "r²SCAN-D4": -74.6, "LC-ωPBE-D3(BJ)": -58.4, "ωB97M-V in C-PCM": -92.6}, "energy_without_thermal_terms_by_ωB97M-V_kJ_per_mol": -107.8, "centre": "Ge6", "centre's_charge": 1.7, "centre's_neighbours": [{"atoms": "Ge6–O5", "group": "O(Ge), which leaves", "length_ang": 1.808, "bond_order": 0.67, "charge": -0.96, "hydrogen_bonds_accepted": 0}, {"atoms": "Ge6–O7", "group": "OH", "length_ang": 1.795, "bond_order": 0.73, "charge": -0.89, "hydrogen_bonds_accepted": 0, "angle_from_the_leaving_atom": 104}, {"atoms": "Ge6–O8", "group": "OH", "length_ang": 1.815, "bond_order": 0.68, "charge": -0.87, "hydrogen_bonds_accepted": 1, "angle_from_the_leaving_atom": 100}, {"atoms": "Ge6–O9", "group": "O", "length_ang": 1.707, "bond_order": 1.09, "charge": -1.08, "hydrogen_bonds_accepted": 1, "angle_from_the_leaving_atom": 114}]}, {"point": "saddle 1", "what": "Between the two ends of its descents, Ge6–O10 forms and H17 moves from O10 to O1.", "unstable_mode_per_cm": "231i", "that_mode_mostly_changes": ["O1–H17", "O10–H17"], "free_energy_at_25_C_kJ_per_mol": {"ωB97M-V": -45.8, "PBE0-D3(BJ)": -48.2, "r²SCAN-D4": -61.8, "LC-ωPBE-D3(BJ)": -42.3, "ωB97M-V in C-PCM": -74.0}, "energy_without_thermal_terms_by_ωB97M-V_kJ_per_mol": -89.6, "centre": "Ge6", "centre's_charge": 1.72, "centre's_neighbours": [{"atoms": "Ge6–O5", "group": "O(Ge), which leaves", "length_ang": 1.794, "bond_order": 0.71, "charge": -0.97, "hydrogen_bonds_accepted": 0}, {"atoms": "Ge6–O7", "group": "OH", "length_ang": 1.8, "bond_order": 0.73, "charge": -0.88, "hydrogen_bonds_accepted": 0, "angle_from_the_leaving_atom": 118}, {"atoms": "Ge6–O8", "group": "OH", "length_ang": 1.802, "bond_order": 0.73, "charge": -0.89, "hydrogen_bonds_accepted": 0, "angle_from_the_leaving_atom": 117}, {"atoms": "Ge6–O9", "group": "OH", "length_ang": 1.834, "bond_order": 0.66, "charge": -0.92, "hydrogen_bonds_accepted": 0, "angle_from_the_leaving_atom": 98}, {"atoms": "Ge6–O10", "group": "OH₂", "length_ang": 2.153, "bond_order": 0.33, "charge": -0.77, "hydrogen_bonds_accepted": 0, "angle_from_the_leaving_atom": 87}], "other_changing_bonds": [{"atoms": "O1–H17", "length_ang": 1.345, "bond_order": 0.31}, {"atoms": "O10–H17", "length_ang": 1.11, "bond_order": 0.53}]}, {"point": "intermediate 1", "what": "an adduct", "molecules": "Ge₂H₇O₈⁻", "free_energy_at_25_C_kJ_per_mol": {"ωB97M-V": -83.0, "PBE0-D3(BJ)": -79.8, "r²SCAN-D4": -92.0, "LC-ωPBE-D3(BJ)": -77.2, "ωB97M-V in C-PCM": -115.2}, "energy_without_thermal_terms_by_ωB97M-V_kJ_per_mol": -131.5, "centre": "Ge6", "centre's_charge": 1.71, "centre's_neighbours": [{"atoms": "Ge6–O5", "group": "O(Ge), which leaves", "length_ang": 1.927, "bond_order": 0.52, "charge": -0.98, "hydrogen_bonds_accepted": 0}, {"atoms": "Ge6–O7", "group": "OH", "length_ang": 1.822, "bond_order": 0.69, "charge": -0.9, "hydrogen_bonds_accepted": 0, "angle_from_the_leaving_atom": 91}, {"atoms": "Ge6–O8", "group": "OH", "length_ang": 1.818, "bond_order": 0.7, "charge": -0.91, "hydrogen_bonds_accepted": 0, "angle_from_the_leaving_atom": 88}, {"atoms": "Ge6–O9", "group": "OH", "length_ang": 1.832, "bond_order": 0.66, "charge": -0.86, "hydrogen_bonds_accepted": 1, "angle_from_the_leaving_atom": 89}, {"atoms": "Ge6–O10", "group": "OH", "length_ang": 1.87, "bond_order": 0.61, "charge": -0.94, "hydrogen_bonds_accepted": 0, "angle_from_the_leaving_atom": 177}]}, {"point": "saddle 2", "what": "Between the two ends of its descents, Ge6–O5 breaks.", "unstable_mode_per_cm": "94i", "that_mode_mostly_changes": ["O5–Ge6"], "free_energy_at_25_C_kJ_per_mol": {"ωB97M-V": -49.6, "PBE0-D3(BJ)": -50.1, "r²SCAN-D4": -59.4, "LC-ωPBE-D3(BJ)": -43.7, "ωB97M-V in C-PCM": -84.8}, "energy_without_thermal_terms_by_ωB97M-V_kJ_per_mol": -94.9, "centre": "Ge6", "centre's_charge": 1.74, "centre's_neighbours": [{"atoms": "Ge6–O5", "group": "O(Ge), which leaves", "length_ang": 2.573, "bond_order": 0.14, "charge": -1.05, "hydrogen_bonds_accepted": 0}, {"atoms": "Ge6–O7", "group": "OH", "length_ang": 1.79, "bond_order": 0.74, "charge": -0.9, "hydrogen_bonds_accepted": 0, "angle_from_the_leaving_atom": 73}, {"atoms": "Ge6–O8", "group": "OH", "length_ang": 1.778, "bond_order": 0.77, "charge": -0.9, "hydrogen_bonds_accepted": 0, "angle_from_the_leaving_atom": 91}, {"atoms": "Ge6–O9", "group": "OH", "length_ang": 1.785, "bond_order": 0.75, "charge": -0.89, "hydrogen_bonds_accepted": 0, "angle_from_the_leaving_atom": 73}, {"atoms": "Ge6–O10", "group": "OH", "length_ang": 1.797, "bond_order": 0.73, "charge": -0.9, "hydrogen_bonds_accepted": 0, "angle_from_the_leaving_atom": 167}]}, {"point": "the products' complex", "molecules": "GeH₄O₄ + GeH₃O₄⁻", "free_energy_at_25_C_kJ_per_mol": {"ωB97M-V": -56.1, "PBE0-D3(BJ)": -62.7, "r²SCAN-D4": -69.9, "LC-ωPBE-D3(BJ)": -53.4, "ωB97M-V in C-PCM": -83.4}, "energy_without_thermal_terms_by_ωB97M-V_kJ_per_mol": -101.9, "centre": "Ge6", "centre's_charge": 1.7, "centre's_neighbours": [{"atoms": "Ge6–O5", "group": "OH(Ge), which leaves", "length_ang": 3.613, "bond_order": 0, "charge": -0.92, "hydrogen_bonds_accepted": 0}, {"atoms": "Ge6–O7", "group": "OH", "length_ang": 1.822, "bond_order": 0.66, "charge": -0.87, "hydrogen_bonds_accepted": 1}, {"atoms": "Ge6–O8", "group": "OH", "length_ang": 1.794, "bond_order": 0.74, "charge": -0.89, "hydrogen_bonds_accepted": 0}, {"atoms": "Ge6–O9", "group": "OH", "length_ang": 1.796, "bond_order": 0.72, "charge": -0.91, "hydrogen_bonds_accepted": 0}, {"atoms": "Ge6–O10", "group": "O", "length_ang": 1.712, "bond_order": 1.05, "charge": -1.08, "hydrogen_bonds_accepted": 1}]}], "barrier": {"at_25_C_kJ_per_mol": {"ωB97M-V": 33.5, "PBE0-D3(BJ)": 29.7, "r²SCAN-D4": 32.6, "LC-ωPBE-D3(BJ)": 33.5, "ωB97M-V in C-PCM": 31.9}, "range_over_the_methods_kJ_per_mol": 3.8, "that_range_as_percent_of_ωB97M-V's_barrier": 11, "by_ωB97M-V_it_runs": "from intermediate 1 to saddle 2", "its_parts_by_ωB97M-V_kJ_per_mol": {"energy_in_a_vacuum": 37.6, "the_continuum": -1.0, "zero_point_energy": -2.6, "thermal_enthalpy": -0.9, "minus_T_times_entropy": 0.3}, "the_same_rise_by_the_structures'_B3LYP-D4_kJ_per_mol": 25.2}, "rates": [{"celsius": 25, "barrier_by_ωB97M-V_kJ_per_mol": 33.5, "log10_of_the_rate_per_second_with_1_mol_per_L_of_etchant": {"ωB97M-V": 6.9, "PBE0-D3(BJ)": 7.6, "r²SCAN-D4": 7.1, "LC-ωPBE-D3(BJ)": 6.9, "ωB97M-V in C-PCM": 7.2}}, {"celsius": 80, "barrier_by_ωB97M-V_kJ_per_mol": 33.6, "log10_of_the_rate_per_second_with_1_mol_per_L_of_etchant": {"ωB97M-V": 7.9, "PBE0-D3(BJ)": 8.5, "r²SCAN-D4": 8.0, "LC-ωPBE-D3(BJ)": 7.9, "ωB97M-V in C-PCM": 8.1}}], "net_reaction": {"about": "That bond's reaction with the neutral reagent, between separate molecules in the continuum with no explicit water, each at 1 mol/L but for water, which is pure. Against eight measured equilibria, ωB97M-V's net reactions are 28 kJ/mol (109%) too favourable for the four in which HF replaces a borate's OH, and 6 (47%) off on average for the rest.", "smiles": "O + [OH][Ge]([OH])([OH])[O][Ge]([OH])([OH])[OH] >> [OH][Ge]([OH])([OH])[OH] + [OH][Ge]([OH])([OH])[OH]", "free_energy_at_25_C_kJ_per_mol": {"ωB97M-V": -7.4, "PBE0-D3(BJ)": -7.2, "r²SCAN-D4": -7.9, "LC-ωPBE-D3(BJ)": -6.9, "CCSD(T)": -6.5, "ωB97M-V in C-PCM": -3.5}, "energy_without_thermal_terms_by_ωB97M-V_kJ_per_mol": 12.1}, "starts_in_the_search": 11796, "series": ["Ge–OGe(OH)₃, with OH or F on the centre, in which what changes is the number of F groups on the centre", "Ge(OH)₃ bound to a bridge or a halogen, in which what changes is the group that leaves", "M(OH)₃–OM(OH)₃, in which what changes is the element M", "Ge(OH)₃–OGe(OH)₃ with each etchant"], "structures_ang": {"the separate cluster": ["O -1.713 0.677 0.645", "Ge -0.489 -0.357 1.429", "O 0.066 0.239 2.997", "O -1.063 -1.975 1.843", "O 0.837 -0.387 0.258", "Ge 0.955 0.186 -1.424", "O 2.352 1.255 -1.607", "O -0.570 0.955 -1.904", "O 1.410 -1.136 -2.508", "H -2.595 0.633 1.051", "H 0.411 1.146 2.950", "H -1.401 -2.460 1.071", "H 2.268 2.072 -1.087", "H -1.192 0.974 -1.143", "H 0.725 -1.821 -2.571"], "the reactants' complex": ["O -0.546 1.831 2.829", "Ge -0.153 0.589 1.626", "O 1.544 0.238 1.959", "O -1.216 -0.826 1.846", "O -0.387 1.197 -0.025", "Ge -0.553 0.193 -1.520", "O -1.566 1.199 -2.609", "O -1.703 -1.073 -0.915", "O 0.928 -0.375 -2.152", "O 2.644 -0.870 -0.231", "H -1.499 2.018 2.866", "H 1.977 -0.198 1.168", "H -1.527 -1.117 0.957", "H -1.029 1.644 -3.284", "H -1.594 -1.916 -1.383", "H 1.982 -0.701 -0.981", "H 2.696 -1.834 -0.150"], "saddle 1": ["O 0.792 0.330 -2.147", "Ge 1.655 0.662 -0.686", "O 3.337 0.058 -0.582", "O 1.988 2.390 -0.338", "O 0.770 -0.043 0.705", "Ge -0.982 -0.346 0.944", "O -2.135 0.968 0.519", "O -1.474 -2.056 1.231", "O -1.074 0.123 2.714", "O -1.032 -0.935 -1.126", "H -1.889 -0.854 -1.574", "H 3.397 -0.882 -0.818", "H 1.176 2.922 -0.359", "H -2.246 1.057 -0.439", "H -1.458 -2.539 0.390", "H -0.561 -0.488 3.262", "H -0.265 -0.368 -1.694"], "intermediate 1": ["O -1.871 -2.052 2.058", "Ge -0.958 -0.612 1.538", "O -0.059 -0.305 3.052", "O -2.068 0.743 1.195", "O 0.061 -0.933 0.158", "Ge 0.750 0.275 -1.176", "O 2.050 0.850 -0.035", "O 1.083 -1.174 -2.223", "O -0.881 1.108 -1.209", "O 1.334 1.449 -2.510", "H -2.457 -2.387 1.361", "H 0.562 0.435 2.960", "H -1.813 1.074 0.297", "H 2.013 0.330 0.783", "H 0.836 -1.974 -1.733", "H -0.848 1.881 -1.793", "H 2.264 1.291 -2.726"], "saddle 2": ["O 1.918 1.192 2.151", "Ge 1.688 0.085 0.755", "O 1.659 1.093 -0.755", "O 3.272 -0.757 0.840", "O 0.282 -0.886 0.728", "Ge -1.811 -0.393 -0.684", "O -2.223 -0.005 1.014", "O -0.942 0.888 -1.559", "O -1.320 -2.070 -1.045", "O -3.408 -0.406 -1.507", "H 1.113 1.698 2.342", "H 2.171 1.914 -0.688", "H 3.320 -1.491 0.207", "H -1.377 -0.163 1.483", "H -0.005 1.017 -1.274", "H -0.492 -2.176 -0.531", "H -3.844 0.460 -1.477"], "the products' complex": ["O 0.005 -1.834 -3.224", "Ge 0.041 -0.873 -1.733", "O -1.404 -1.434 -0.872", "O 1.512 -1.198 -0.750", "O 0.070 0.849 -2.075", "Ge -0.088 1.242 1.512", "O -1.433 0.013 1.506", "O -0.105 2.103 3.086", "O 1.441 0.319 1.697", "O -0.242 2.183 0.091", "H 0.747 -1.631 -3.817", "H -1.491 -0.971 -0.001", "H 1.586 -2.135 -0.501", "H -1.382 -0.586 2.269", "H -0.793 2.786 3.119", "H 1.585 -0.236 0.900", "H -0.050 1.403 -1.208"]}, "run_times": ["search by a learned potential (OrbMol-v2) plus a model of solvation, 2 runs (15 to 17 atoms): 130 to 983 s each on 16 vCPUs (AMD EPYC).", "convergence of saddles, with the descents to their ends, by B3LYP-D4 in C-PCM water, in PySCF, 2 runs (17 atoms): 662 to 684 s each on 8 vCPUs (AMD EPYC, Intel Xeon).", "relaxation of the lowest candidates by B3LYP-D4 in C-PCM water, in PySCF, 4 runs (15 to 17 atoms): 219 to 366 s each on 8 vCPUs (AMD EPYC, Intel Xeon).", "vibrations by B3LYP-D4 in C-PCM water, in PySCF, 6 runs (15 to 17 atoms): 256 to 593 s each on 16 vCPUs (AMD EPYC, Intel Xeon).", "search by a learned potential (OrbMol-v2) plus a model of solvation, 3 runs (2 to 9 atoms): 10 to 198 s each on 4 vCPUs (AMD EPYC, Intel Xeon).", "relaxation of the lowest candidates by B3LYP-D4 in C-PCM water, in PySCF, 3 runs (2 to 9 atoms): 13 to 86 s each on 4 vCPUs (AMD EPYC, Intel Xeon).", "vibrations by B3LYP-D4 in C-PCM water, in PySCF, 3 runs (2 to 9 atoms): 4 to 126 s each on 4 vCPUs (AMD EPYC).", "def2-TZVPD single points in PySCF, in four functionals in SMD water, and in ωB97M-V also in C-PCM and a vacuum, 9 runs (2 to 17 atoms): 11 to 939 s each on 4 vCPUs (AMD EPYC, Intel Xeon)."]}